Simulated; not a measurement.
{"formula": "FePd2Cu2", "space_group": "C2/m", "property": "electric field gradients and quadrupole couplings", "method": {"name": "r²SCAN", "program": "our DFT code", "known_error": "In our tests on 74 crystals, none a known magnet or with a U, 83 quadrupole couplings lay typically 10% from the measured ones, but small ones can be far off, and in four salts with nearly degenerate d orbitals Fe's Mössbauer splittings were mostly 1.6 to 3 times too large."}, "notes": ["The gradients are for atoms at rest. Vzz is the tensor's principal value of largest size. A coupling is the size of eQVzz/h, for the isotope's tabulated quadrupole moment Q (Stone, IAEA, INDC(NDS)-0833, 2021).", "The gradient at Pd is what is left of large parts that cancel. In our repeats of gradients over 0.3 × 10²¹ V/m² that passed our other checks, our DFT code's and VASP's sizes differed by over a quarter at 3 of 36 sites of Pd and 12 of 55 of Pt.", "The gradients are those of the magnetic state, whose order, uneven filling of the orbitals or slight distortion can give a site a gradient or an asymmetry that the structure's symmetry forbids. Where it makes a site's atoms differ, the largest is given. An NQR line leaves out the hyperfine field of that order, which would split it.", "The remaining notes are on the crystal's structure and ground state.", "r²SCAN puts the magnetic metals Cr, Fe and Co too low in energy beside many of their compounds, so one that has been made can seem unstable, most of all where that element is among its competing phases.", "r²SCAN can give a metal moments that are too large, or that the real one lacks, and can choose the wrong order."], "caution": "Some of these results are doubtful; see the notes after them.", "structure": {"cell": {"a": 8.209, "b": 3.744, "c": 5.778, "beta": 132.3}, "sites": [["Fe", "2a", 0, 0, 0], ["Pd", "4i", 0.4064, 0, 0.1976], ["Cu", "4i", 0.1961, 0, 0.59]], "relaxed_in": "r²SCAN", "starting_structure": "a calculated one from the Alexandria database"}, "values": {"sites": {"Fe": {"Vzz_1e21_V_per_m2": 2.61, "asymmetry": 0.38}, "Pd": {"Vzz_1e21_V_per_m2": -3.42, "asymmetry": 0.36, "isotope": "105Pd", "quadrupole_coupling_size_MHz": 54.5, "highest_NQR_line_MHz": 16.0}, "Cu": {"Vzz_1e21_V_per_m2": -1.03, "asymmetry": 0.79, "Vzz_axis": "along its bonds to Cu and Pd", "isotope": "63Cu", "quadrupole_coupling_size_MHz": 5.46, "highest_NQR_line_MHz": 3.0}}}, "ground_state": {"method": "r²SCAN", "program": "our DFT code", "energy_above_hull_meV_per_atom": 53, "magnetic_order": "ferromagnetic"}, "notes_on_the_results": {"notes": ["By Löwdin's projections, Cu's d orbitals hold 9.77 electrons, and dxy + dx²−y² − (dxz + dyz)/2 − dz² is −0.01, with z along the axis of Vzz. These counts move charge from anions to cations, so they compare only between sites with like neighbours, and to about 0.03 electron. A positive imbalance makes Vzz more positive, but uneven p orbitals, which aren't counted, often outweigh it.", "At Fe and Pd, a coarser mesh of k-points may change the gradient by up to a quarter, or by 0.04 × 10²¹ V/m² where it is small."]}, "run_times": {"this_property": ["Our DFT code, r²SCAN single point with electric field gradients, 2 runs (5 atoms, spin-polarised): 66 s (3,072 k-points) and 2.1 min (6,000 k-points) on 16 vCPUs (AMD EPYC).", "Our DFT code, r²SCAN single point (5 atoms, 1,296 k-points, spin-polarised): 45 s on 16 vCPUs (AMD EPYC).", "Together these used 64 vCPU-minutes."]}}